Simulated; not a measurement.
{"formula": "V2CoRh9", "space_group": "P4/mmm", "property": "electric field gradients and quadrupole couplings", "method": {"name": "r²SCAN", "program": "dft", "known_error": "These runs use the DFT code's usual PAW data, as the ground state did."}, "notes": ["The gradients are for atoms at rest. Vzz is the tensor's principal value of largest size. A coupling is the size of eQVzz/h, for the isotope's tabulated quadrupole moment Q (Stone, IAEA, INDC(NDS)-0833, 2021). A site's number counts its element's sites in the structure's order.", "The gradients are those of the magnetic state, whose order, uneven filling of the orbitals or slight distortion can give a site a gradient or an asymmetry that the structure's symmetry forbids. Where it makes a site's atoms differ, the largest is given. An NQR line leaves out the hyperfine field of that order, which would split it.", "The remaining notes are on the crystal's structure and ground state.", "r²SCAN puts the magnetic metals Cr, Fe and Co too low in energy beside many of their compounds, so one that has been made can seem unstable, most of all where that element is among its competing phases.", "r²SCAN can give a metal moments that are too large, or that the real one lacks, and can choose the wrong order."], "caution": "Some of these results are doubtful; see the notes after them.", "values": {"sites": {"V": {"Vzz_1e21_V_per_m2": -0.04}, "Co": {"Vzz_1e21_V_per_m2": -4.28, "asymmetry": 0.27, "isotope": "59Co", "quadrupole_coupling_size_MHz": 43.5, "highest_NQR_line_MHz": 9.25}, "Rh1": {"Vzz_1e21_V_per_m2": 1.0, "asymmetry": 0.44}, "Rh2": {"Vzz_1e21_V_per_m2": -3.06, "asymmetry": 0.25}, "Rh3": {"Vzz_1e21_V_per_m2": -3.37, "asymmetry": 0.04}, "Rh4": {"Vzz_1e21_V_per_m2": -1.23, "asymmetry": 0.66}}}, "structure": {"cell": {"a": 3.77, "c": 11.3}, "sites": [["V", "2g", 0, 0, 0.3292], ["Co", "1a", 0, 0, 0], ["Rh", "1c", 0.5, 0.5, 0], ["Rh", "2e", 0, 0.5, 0.5], ["Rh", "2h", 0.5, 0.5, 0.3344], ["Rh", "4i", 0, 0.5, 0.1693]], "relaxed_in": "r²SCAN", "starting_structure": "a calculated one from the Alexandria database"}, "ground_state": {"method": "r²SCAN", "program": "dft", "energy_above_hull_meV_per_atom": 20, "magnetic_order": "antiferromagnetic"}, "notes_on_the_results": {"notes": ["At V, a coarser mesh of k-points changes the gradient by 18%.", "At Co, Rh1, Rh2, Rh3 and Rh4, a coarser mesh of k-points may change the gradient by up to a quarter, or by 0.04 × 10²¹ V/m² where it is small.", "At V the asymmetry comes out as 0.36, with Vzz along c, and 51V's coupling and highest NQR line as 0.049 and 0.01 MHz. Only Vzz is given as a value, and it shows only that the gradient is near zero, since in a metal so small a one may be mostly the k-mesh's noise."]}, "run_times": {"this_property": ["r²SCAN single point with electric field gradients (24 atoms, 576 k-points, spin-polarised): 7.0 min on 16 vCPUs (Intel Xeon).", "r²SCAN single point with electric field gradients on a coarser k-mesh as a check (24 atoms, 320 k-points, spin-polarised): 3.4 min on 16 vCPUs (Intel Xeon).", "Together these used 2.8 vCPU-hours."]}}